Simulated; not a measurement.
{"formula": "Ta2CoB2", "space_group": "P4/mbm", "property": "magnetic ground state among collinear orders", "method": {"name": "r²SCAN", "program": "dft", "known_error": "On metals of V to Ni other than oxides and halides in our tests, it told rightly whether a magnet has a net moment or is an antiferromagnet in 82 of 96, made strong magnets' net moments 14% too large on average, and gave moments to 13 of 22 that have no magnetic order. Its competing phases and elements may have used any of our builds. Put on one zero, their energies agreed within 0.13 meV per atom in nine of ten, but about one magnetic run in fifty ended in another state."}, "notes": ["The moments are spins alone, and a site's is that within a sphere whose radius is about 0.4 of its atom's shortest bond.", "The values with spin–orbit coupling rest on a further run, with no atom moved and the spins started along c. All the others leave it out.", "r²SCAN puts the magnetic metals Cr, Fe and Co too low in energy beside many of their compounds, so one that has been made can seem unstable, most of all where that element is among its competing phases.", "Plain r²SCAN's moments in the antiferromagnetic metals that we tested were about right where the measured ones are large, but 1 to 2 μB too high where those are about 2 μB or less. Plain r²SCAN also gives moments, small or large, to many metals that have no magnetic order."], "caution": "Some of these results are doubtful; see the notes after them.", "structure": {"cell": {"a": 5.815, "c": 3.302}, "sites": [["Ta", "4g", 0.1813, 0.6813, 0], ["Co", "2b", 0, 0, 0.5], ["B", "4h", 0.3908, 0.8908, 0.5]], "relaxed_in": "r²SCAN", "starting_structure": "a calculated one from the Alexandria database"}, "values": {"magnetic_order": "antiferromagnetic", "kind_of_order_is_decided_in_this_method": false, "net_moment_μB_per_formula_unit": 0.0, "site_moments_μB": {"Co": [1.62, -1.62]}, "with_spin_orbit": {"sizes_of_spin_moments_μB": {"Co": 1.63}}, "without_it_on_the_same_k_points": {"sizes_of_spin_moments_μB": {"Co": 1.63}}, "list_of_orders": [{"order": "the ground state's order (spins opposed in all of the Co–Co pairs at 3.29 Å, none at 4.12 Å and none at 5.83 Å)", "energy_meV_per_magnetic_atom": -0.3}, {"order": "parallel spins", "energy_meV_per_magnetic_atom": 0}, {"order": "spins opposed in all of the Co–Co pairs at 3.29 Å, all at 4.12 Å and none at 5.83 Å", "energy_meV_per_magnetic_atom": 6.3}, {"order": "spins opposed in half of the Co–Co pairs at 3.29 Å, none at 4.12 Å and none at 5.83 Å", "energy_meV_per_magnetic_atom": 7.7}]}, "ground_state": {"method": "r²SCAN", "program": "dft", "energy_above_hull_meV_per_atom": 18}, "notes_on_the_results": {"notes": ["By their coarse meshes of k-points, the list's energies can be several meV off.", "The magnetic order is undecided, since the lowest states are too close to rank with confidence. One of them has a net moment of 2.0 μB per formula unit, and the values are for another. Spins are opposed in all of the Co–Co pairs at 3.30 Å and in none at 4.11 Å. The spins form alternating (001) layers, 3.3 Å apart.", "This is the lowest state found from 11 collinear starts. The list's distances and energies, per Co, are from rougher runs with fewer k-points, on the structure relaxed from parallel spins. With the two compared states relaxed and with the full k-points, this state lies 1.3 meV per Co below parallel spins. The list leaves out further states, from +8.4 up."]}}